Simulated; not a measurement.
{"formula": "Co3Ir", "space_group": "Imm2", "property": "band gap", "method": {"name": "HSE06, without phonons or spin–orbit coupling", "program": "dft", "known_error": "In our tests HSE06 closed several narrow gaps, of up to 0.3 eV, and an optical one of 0.75 eV. A zero can also be false where the real crystal has a lower symmetry."}, "notes": ["The remaining notes are on the crystal's structure and ground state.", "r²SCAN puts the magnetic metals Cr, Fe and Co too low in energy beside many of their compounds, so one that has been made can seem unstable, most of all where that element is among its competing phases.", "r²SCAN can give a metal moments that are too large, or that the real one lacks, and can choose the wrong order."], "caution": "The crystal's structure or ground state is in some doubt; see the notes after the results.", "values": {"band_gap_eV": 0.0}, "structure": {"cell": {"a": 2.616, "b": 8.205, "c": 4.392}, "sites": [["Co", "2a", 0, 0, 0], ["Co", "4d", 0, 0.2555, 0.3465], ["Ir", "2b", 0, 0.5, 0.9954]], "relaxed_in": "r²SCAN", "starting_structure": "a calculated one from the Alexandria database"}, "ground_state": {"method": "r²SCAN", "program": "dft", "energy_above_hull_meV_per_atom": 23, "band_gap_eV": 0.0, "band_gap_with_spin_orbit_eV": 0.0, "magnetic_order": "ferromagnetic"}, "notes_on_the_results": {"notes": ["Neither spin has a gap at the Fermi level in HSE06.", "The remaining notes are on the crystal's structure and ground state.", "Another structure of this formula, one built by analogy with a form of Mn₃Ir, in space group P6_3/mmc, lies 7 meV per atom below the crystal."]}, "run_times": {"this_property": ["HSE06 single point with band energies (4 atoms, 360 k-points, bands at 9 k-points, spin-polarised): 8.4 min on 16 vCPUs (AMD EPYC).", "HSE06 single point (4 atoms, 360 k-points, spin-polarised): 2.5 min on 16 vCPUs (AMD EPYC).", "Together these used 2.9 vCPU-hours."]}}